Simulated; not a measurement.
{"series": "Ions by the loss of X from In(OH)X, in the gas", "what_changes": "the ligand X", "about": "These values are gathered from the members' own records, and the series may have further members that aren't given here. A pair of members is compared in the methods that have both. The methods disagree on it if two put it in opposite orders, each by more than any stated margin, and it's otherwise too close to tell if one is within that margin. Signs are counted likewise. A percentage is null where the mean size is within the margin. Agreement between methods doesn't show that they're right.", "quantities": [{"quantity": "the threshold at 0 K of dissociative attachment, with the electron on what is lost, in eV", "methods_and_checks": ["A threshold is the least energy that an electron has to bring for the parts at rest, with no barrier or resonance calculated, and a negative one means that the step gives out energy. Single points in PySCF, in a triple-zeta basis with diffuse functions (quadruple zeta for CCSD(T)), on ωB97X-D3(BJ) structures, with a shared spin–orbit shift and, unless the value is vertical, zero-point energy. A member may never have been made. Each ion has the lowest form that any start reached. Other isomers weren't searched for, and may lie lower. Thresholds of attachment aren't checked against measurements."], "members": [{"member": "e⁻ + InH(OH) → In(OH) + H⁻ (X = H)", "ωB97M-V": 0.13, "PBE0-D3(BJ)": 0.3, "r²SCAN-D4": 0.34, "B2GP-PLYP-D3(BJ)": 0.22, "CCSD(T)": 0.09}, {"member": "e⁻ + InMe(OH) → In(OH) + CH3⁻ (X = Me)", "ωB97M-V": 0.61, "PBE0-D3(BJ)": 0.76, "r²SCAN-D4": 0.77, "B2GP-PLYP-D3(BJ)": 0.6, "CCSD(T)": 0.53}, {"member": "e⁻ + InF(OH) → In(OH) + F⁻ (X = F)", "ωB97M-V": -0.49, "PBE0-D3(BJ)": -0.39, "r²SCAN-D4": -0.23, "B2GP-PLYP-D3(BJ)": -0.6, "CCSD(T)": -0.55}, {"member": "e⁻ + InCl(OH) → In(OH) + Cl⁻ (X = Cl)", "ωB97M-V": -1.58, "PBE0-D3(BJ)": -1.44, "r²SCAN-D4": -1.36, "B2GP-PLYP-D3(BJ)": -1.61, "CCSD(T)": -1.62}, {"member": "e⁻ + In(OH)2 → In(OH) + OH⁻ (X = OH, hydroxo)", "ωB97M-V": 0.01, "PBE0-D3(BJ)": 0.14, "r²SCAN-D4": 0.26, "B2GP-PLYP-D3(BJ)": -0.08, "CCSD(T)": -0.08}], "agreement": {"margin": 0.05, "all methods": {"on_each_member's_sign": {"agree": 4, "disagree": 1}, "on_each_pair's_order": {"agree": 10, "disagree": 0}}, "PBE0-D3(BJ) against ωB97M-V": {"on_each_member's_sign": {"agree": 4, "disagree": 0, "too_close_to_tell": 1}, "on_each_pair's_order": {"agree": 10, "disagree": 0}, "mean_difference": 0.138, "mean_absolute_difference_as_percent_of_the_mean_size": 24.5, "mean_absolute_difference_in_changes_between_members_as_percent_of_their_mean_size": 3.2}, "r²SCAN-D4 against ωB97M-V": {"on_each_member's_sign": {"agree": 4, "disagree": 0, "too_close_to_tell": 1}, "on_each_pair's_order": {"agree": 10, "disagree": 0}, "mean_difference": 0.22, "mean_absolute_difference_as_percent_of_the_mean_size": 39.0, "mean_absolute_difference_in_changes_between_members_as_percent_of_their_mean_size": 4.8}, "B2GP-PLYP-D3(BJ) against ωB97M-V": {"on_each_member's_sign": {"agree": 4, "disagree": 0, "too_close_to_tell": 1}, "on_each_pair's_order": {"agree": 10, "disagree": 0}, "mean_difference": -0.03, "mean_absolute_difference_as_percent_of_the_mean_size": 11.7, "mean_absolute_difference_in_changes_between_members_as_percent_of_their_mean_size": 9.6}, "CCSD(T) against ωB97M-V": {"on_each_member's_sign": {"agree": 4, "disagree": 0, "too_close_to_tell": 1}, "on_each_pair's_order": {"agree": 10, "disagree": 0}, "mean_difference": -0.062, "mean_absolute_difference_as_percent_of_the_mean_size": 11.0, "mean_absolute_difference_in_changes_between_members_as_percent_of_their_mean_size": 2.8}}}, {"quantity": "the threshold at 0 K of dissociative ionisation, in eV", "methods_and_checks": ["A threshold is the least energy that an electron has to bring for the parts at rest, with no barrier or resonance calculated, and a negative one means that the step gives out energy. Single points in PySCF, in a triple-zeta basis with diffuse functions (quadruple zeta for CCSD(T)), on ωB97X-D3(BJ) structures, with a shared spin–orbit shift and, unless the value is vertical, zero-point energy. A member may never have been made. Each ion has the lowest form that any start reached. Other isomers weren't searched for, and may lie lower. The check that follows covers only the members that are marked as within it. On 16 measured thresholds of dissociative ionisation (of halomethanes, three hydrides and three carbonyls), ωB97M-V is off by a mean of 0.25 eV (2.1%), which passes the limit of 3% that was set beforehand, as do its trends."], "members": [{"member": "e⁻ + InH(OH) → In(OH)⁺ + H + 2 e⁻ (X = H)", "ωB97M-V": 10.0, "PBE0-D3(BJ)": 9.85, "r²SCAN-D4": 9.97, "B2GP-PLYP-D3(BJ)": 9.88, "CCSD(T)": 9.98}, {"member": "e⁻ + InMe(OH) → In(OH)⁺ + CH3 + 2 e⁻ (X = Me)", "ωB97M-V": 9.76, "PBE0-D3(BJ)": 9.65, "r²SCAN-D4": 9.59, "B2GP-PLYP-D3(BJ)": 9.7, "CCSD(T)": 9.75}, {"member": "e⁻ + InF(OH) → In(OH)⁺ + F + 2 e⁻ (X = F)", "ωB97M-V": 11.94, "PBE0-D3(BJ)": 11.79, "r²SCAN-D4": 12.01, "B2GP-PLYP-D3(BJ)": 11.9, "CCSD(T)": 11.97}, {"member": "e⁻ + InCl(OH) → In(OH)⁺ + Cl + 2 e⁻ (X = Cl)", "ωB97M-V": 11.11, "PBE0-D3(BJ)": 11.04, "r²SCAN-D4": 11.16, "B2GP-PLYP-D3(BJ)": 11.05, "CCSD(T)": 11.07}, {"member": "e⁻ + In(OH)2 → In(OH)⁺ + OH + 2 e⁻ (X = OH, hydroxo)", "ωB97M-V": 10.82, "PBE0-D3(BJ)": 10.69, "r²SCAN-D4": 10.82, "B2GP-PLYP-D3(BJ)": 10.81, "CCSD(T)": 10.87}], "agreement": {"margin": 0.05, "all methods": {"on_each_member's_sign": {"agree": 5, "disagree": 0}, "on_each_pair's_order": {"agree": 10, "disagree": 0}}, "PBE0-D3(BJ) against ωB97M-V": {"on_each_member's_sign": {"agree": 5, "disagree": 0}, "on_each_pair's_order": {"agree": 10, "disagree": 0}, "mean_difference": -0.122, "mean_absolute_difference_as_percent_of_the_mean_size": 1.1, "mean_absolute_difference_in_changes_between_members_as_percent_of_their_mean_size": 3.7}, "r²SCAN-D4 against ωB97M-V": {"on_each_member's_sign": {"agree": 5, "disagree": 0}, "on_each_pair's_order": {"agree": 10, "disagree": 0}, "mean_difference": -0.016, "mean_absolute_difference_as_percent_of_the_mean_size": 0.6, "mean_absolute_difference_in_changes_between_members_as_percent_of_their_mean_size": 10.2}, "B2GP-PLYP-D3(BJ) against ωB97M-V": {"on_each_member's_sign": {"agree": 5, "disagree": 0}, "on_each_pair's_order": {"agree": 10, "disagree": 0}, "mean_difference": -0.058, "mean_absolute_difference_as_percent_of_the_mean_size": 0.5, "mean_absolute_difference_in_changes_between_members_as_percent_of_their_mean_size": 4.4}, "CCSD(T) against ωB97M-V": {"on_each_member's_sign": {"agree": 5, "disagree": 0}, "on_each_pair's_order": {"agree": 10, "disagree": 0}, "mean_difference": 0.002, "mean_absolute_difference_as_percent_of_the_mean_size": 0.3, "mean_absolute_difference_in_changes_between_members_as_percent_of_their_mean_size": 4.2}}}, {"quantity": "the threshold at 0 K of dissociative attachment, with the electron on what remains, in eV", "methods_and_checks": ["A threshold is the least energy that an electron has to bring for the parts at rest, with no barrier or resonance calculated, and a negative one means that the step gives out energy. Single points in PySCF, in a triple-zeta basis with diffuse functions (quadruple zeta for CCSD(T)), on ωB97X-D3(BJ) structures, with a shared spin–orbit shift and, unless the value is vertical, zero-point energy. A member may never have been made. Each ion has the lowest form that any start reached. Other isomers weren't searched for, and may lie lower. Thresholds of attachment aren't checked against measurements."], "members": [{"member": "e⁻ + InH(OH) → In(OH)⁻ + H (X = H)", "ωB97M-V": 0.86, "PBE0-D3(BJ)": 0.73, "r²SCAN-D4": 0.81, "B2GP-PLYP-D3(BJ)": 0.7, "CCSD(T)": 0.74}, {"member": "e⁻ + InMe(OH) → In(OH)⁻ + CH3 (X = Me)", "ωB97M-V": 0.63, "PBE0-D3(BJ)": 0.54, "r²SCAN-D4": 0.43, "B2GP-PLYP-D3(BJ)": 0.52, "CCSD(T)": 0.51}, {"member": "e⁻ + InF(OH) → In(OH)⁻ + F (X = F)", "ωB97M-V": 2.81, "PBE0-D3(BJ)": 2.68, "r²SCAN-D4": 2.85, "B2GP-PLYP-D3(BJ)": 2.72, "CCSD(T)": 2.72}, {"member": "e⁻ + InCl(OH) → In(OH)⁻ + Cl (X = Cl)", "ωB97M-V": 1.97, "PBE0-D3(BJ)": 1.93, "r²SCAN-D4": 2.0, "B2GP-PLYP-D3(BJ)": 1.87, "CCSD(T)": 1.83}, {"member": "e⁻ + In(OH)2 → In(OH)⁻ + OH (X = OH, hydroxo)", "ωB97M-V": 1.68, "PBE0-D3(BJ)": 1.57, "r²SCAN-D4": 1.66, "B2GP-PLYP-D3(BJ)": 1.63, "CCSD(T)": 1.63}], "agreement": {"margin": 0.05, "all methods": {"on_each_member's_sign": {"agree": 5, "disagree": 0}, "on_each_pair's_order": {"agree": 10, "disagree": 0}}, "PBE0-D3(BJ) against ωB97M-V": {"on_each_member's_sign": {"agree": 5, "disagree": 0}, "on_each_pair's_order": {"agree": 10, "disagree": 0}, "mean_difference": -0.1, "mean_absolute_difference_as_percent_of_the_mean_size": 6.3, "mean_absolute_difference_in_changes_between_members_as_percent_of_their_mean_size": 4.0}, "r²SCAN-D4 against ωB97M-V": {"on_each_member's_sign": {"agree": 5, "disagree": 0}, "on_each_pair's_order": {"agree": 10, "disagree": 0}, "mean_difference": -0.04, "mean_absolute_difference_as_percent_of_the_mean_size": 4.3, "mean_absolute_difference_in_changes_between_members_as_percent_of_their_mean_size": 10.2}, "B2GP-PLYP-D3(BJ) against ωB97M-V": {"on_each_member's_sign": {"agree": 5, "disagree": 0}, "on_each_pair's_order": {"agree": 10, "disagree": 0}, "mean_difference": -0.102, "mean_absolute_difference_as_percent_of_the_mean_size": 6.4, "mean_absolute_difference_in_changes_between_members_as_percent_of_their_mean_size": 4.4}, "CCSD(T) against ωB97M-V": {"on_each_member's_sign": {"agree": 5, "disagree": 0}, "on_each_pair's_order": {"agree": 10, "disagree": 0}, "mean_difference": -0.104, "mean_absolute_difference_as_percent_of_the_mean_size": 6.5, "mean_absolute_difference_in_changes_between_members_as_percent_of_their_mean_size": 3.8}}}]}